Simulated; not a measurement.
{"material": "amorphous SiO₂/largely crystalline HfO₂ with an oxide layer of Sm", "family": "dipole layers between amorphous silica and largely crystalline hafnia", "design": {"dopant": "Sm", "codopant": null, "share": 50}, "added_cations_1e14_per_cm2": {"Sm": 7.26}, "method": "Learned potentials made this structure. NEP89 quenched the two films, and PET-MAD relaxed them, and then, with every mass set to 25 u, melted the middle of the stack at 5000 K, held it at 3200 K for 4.5 ps, cooled it to 1400 K in 9 ps and then to 100 K, and relaxed it. r²SCAN in our DFT code at 500 eV (PAW, Γ point, dipole correction) then relaxed it for up to 12 steps, towards 0.12 eV/Å. Atoms tagged 0 stayed where the potentials put them, and those tagged 2 moved as one body. The undoped stacks' and crystalline oxides' values were calculated beforehand in our DFT code, with the same PAW files. A threshold shift is the vacuum step of a blank, which is the same stack with a layer of HfO₂, less this stack's. The learned potential is poor for open 4f shells, so it melted Y in place of Sm, and only the DFT relaxation tells the two apart. There Sm is trivalent, with its 4f electrons held in the core, so their levels are left out of the gap.", "check_against_measurements": "This method missed its check: for six elements, differences between mean shifts were 0.32 V off, where 0.25 was allowed and predicting no change gives 0.44. That supports a large change's direction, and not its size. The other quantities are unchecked. No measured shift was compared for Sm.", "limits": "There is no silicon channel, gate metal or fixed charge, and the layer was put at the interface by hand. The potentials have no explicit long-range electrostatics. PET-MAD's energies favour large dipoles more than r²SCAN's do, so it probably exaggerates differences between layers. The slab's free faces can set its gap. The melt's height is fixed by an assumed volume for each oxide, which the added thickness mostly repeats.", "note": "This is one small glass. Its step scatters from glass to glass by 0.6 to 1.2 V, depending on the layer, so only the mean of many is a prediction. A state's shares are as our DFT code divides it among the atoms, and another division would give other shares.", "caution": "Some of these results are doubtful; see the notes after them.", "zero_of_the_shifts": "The blank only adds HfO₂ to HfO₂, which should shift nothing, yet its vacuum step lies 0.26 ± 0.05 V from that of the stack with no layer, for an unknown cause. So the zero of these shifts is unsure by about that much, and those from the blank were mostly more negative than the measured ones.", "threshold_shift_of_all_cells_V": {"mean": -0.612, "standard_error": 0.08, "cells": 127, "mean_from_the_stack_with_no_layer": -0.344}, "r2SCAN": {"vacuum_step_hafnia_less_silica_eV": -0.897, "slab_gap_eV": 4.202, "highest_filled_state_shares": {"O": 0.94, "Si": 0.01, "Hf": 0.02, "Sm": 0.03}, "lowest_empty_state_shares": {"O": 0.38, "Si": 0.0, "Hf": 0.6, "Sm": 0.02}, "threshold_shift_V": 0.443, "largest_force_left_eV_per_angstrom": 0.09, "dopants": {"Sm": {"effective_coordination_number": 5.37, "oxygen_bond_angstrom": 2.325, "share_of_its_oxygens_on_Si": 0.53, "share_of_its_oxygens_on_Hf": 0.59}}, "Si_O_Si_bridges": 40, "oxygens_on_one_Si": 16, "O_O_bonds": 0}, "structure_from_the_learned_potentials": {"cell_angstrom": [10.5, 10.5, 30.0], "elements": "O O Si Si Si O O O Si O O Si O O Si O Si O Si Si O O O O O Si O Si O O O O Si O Si Si O O Si O O O O Si O O O O O O Si O O Si O O O O O O Si O Si O Si Si O O O Si Si O O O O O O O Hf O O Hf O Hf O Hf Hf O Hf O Hf Hf O O Hf O O O Hf O O O O O O Hf O O Hf O O Hf O O Hf O Hf O Hf O Hf Hf Hf O Hf O Hf O O O Hf O O O O O O O O O Hf O O Hf Sm O O Sm Sm Sm O O O O O Sm Sm Sm O O Sm O O O", "tags": "11100011100110011011101000011110000000100010011110101111001111101011100022111121112122111221121122212221122111211111211112212211121212112211111211111111111111111111", "positions_angstrom": [[6.065, 0.272, 11.27], [9.834, 0.924, 10.481], [0.621, 6.066, 11.391], [5.177, 0.056, 7.135], [10.236, 8.836, 7.521], [8.065, 0.122, 8.834], [5.654, 4.028, 10.763], [1.636, 2.171, 10.645], [6.192, 3.89, 12.295], [1.141, 4.42, 7.915], [4.697, 5.555, 5.955], [4.644, 4.096, 9.528], [9.402, 3.626, 14.351], [2.021, 5.082, 5.55], [1.091, 3.98, 6.348], [1.181, 10.449, 12.13], [6.4, 0.838, 12.752], [6.965, 6.523, 7.098], [9.128, 10.123, 9.903], [7.17, 7.373, 13.861], [3.132, 8.195, 13.838], [5.476, 10.496, 8.698], [8.161, 6.833, 9.563], [4.266, 1.364, 6.736], [8.49, 2.088, 7.106], [3.159, 6.142, 6.08], [2.283, 10.496, 5.765], [4.97, 10.13, 10.239], [3.994, 2.63, 9.257], [5.35, 4.904, 13.183], [4.46, 8.685, 10.708], [9.384, 10.019, 6.725], [2.674, 8.983, 6.278], [4.204, 9.258, 6.856], [2.622, 1.268, 6.749], [8.585, 3.684, 6.762], [8.774, 4.814, 7.942], [2.877, 6.382, 7.668], [2.813, 1.614, 9.682], [6.706, 0.15, 6.529], [2.934, 7.616, 5.397], [1.292, 8.655, 7.11], [7.86, 3.839, 12.222], [8.154, 0.487, 7.256], [1.854, 2.555, 6.17], [8.388, 9.157, 10.938], [5.73, 2.372, 12.829], [10.156, 9.89, 15.665], [7.641, 6.044, 14.582], [9.471, 7.399, 7.328], [6.074, 3.482, 17.363], [7.084, 4.106, 6.171], [10.004, 7.241, 11.498], [9.413, 3.669, 12.721], [5.788, 2.052, 18.222], [7.909, 0.894, 13.206], [10.009, 3.853, 5.916], [5.543, 4.683, 8.318], [1.013, 6.098, 9.791], [3.282, 4.964, 9.708], [8.468, 7.542, 11.027], [7.457, 7.2, 12.244], [0.546, 1.266, 11.493], [2.164, 1.002, 8.308], [9.105, 8.656, 15.813], [2.068, 5.464, 8.731], [10.271, 2.237, 12.578], [3.526, 0.424, 10.51], [7.686, 6.925, 19.34], [8.352, 6.4, 7.961], [6.032, 5.204, 6.845], [10.206, 9.215, 9.102], [9.414, 3.383, 22.959], [1.909, 10.244, 22.34], [10.068, 1.812, 21.134], [4.782, 4.456, 17.643], [2.151, 1.795, 20.714], [5.62, 7.669, 14.202], [3.351, 8.644, 22.788], [10.276, 5.256, 20.876], [0.144, 8.792, 20.348], [9.508, 1.631, 18.063], [9.993, 8.728, 24.603], [5.957, 3.773, 21.694], [1.939, 1.649, 24.265], [3.12, 1.608, 22.602], [8.834, 5.164, 19.288], [5.055, 5.819, 21.624], [1.174, 6.981, 20.449], [4.168, 3.426, 22.755], [8.726, 1.465, 22.754], [3.68, 8.661, 18.626], [2.3, 6.645, 18.776], [6.85, 4.8, 23.499], [5.938, 10.495, 21.629], [7.777, 8.977, 20.992], [9.805, 7.078, 22.718], [7.252, 7.791, 24.53], [5.976, 6.664, 23.578], [10.154, 6.893, 18.871], [9.92, 10.219, 22.464], [1.544, 3.6, 22.465], [2.02, 8.696, 24.418], [6.926, 1.994, 21.906], [0.524, 0.514, 18.72], [0.666, 6.97, 24.178], [1.763, 6.859, 22.48], [2.425, 5.18, 20.808], [6.173, 7.505, 20.563], [2.319, 3.633, 18.85], [1.932, 5.075, 24.488], [3.795, 2.014, 19.044], [8.149, 1.281, 16.62], [3.151, 0.255, 15.06], [0.681, 0.227, 20.72], [4.886, 6.966, 19.077], [8.759, 5.287, 22.72], [2.926, 8.312, 20.743], [0.963, 3.516, 20.441], [0.079, 4.996, 17.098], [3.859, 5.248, 19.238], [3.063, 5.22, 22.779], [0.551, 3.432, 24.159], [8.061, 8.618, 14.558], [8.422, 8.587, 23.125], [9.935, 1.467, 24.447], [8.878, 8.632, 19.284], [2.4, 5.948, 15.944], [2.102, 8.634, 17.269], [7.419, 10.381, 23.123], [4.441, 9.212, 14.911], [9.956, 5.258, 24.5], [8.279, 8.812, 17.255], [5.436, 8.435, 22.341], [7.722, 4.565, 20.883], [5.59, 9.392, 19.765], [3.981, 6.811, 23.84], [4.347, 0.068, 23.026], [4.599, 1.271, 20.887], [7.453, 6.869, 22.163], [1.051, 6.833, 17.029], [6.122, 3.12, 15.812], [9.901, 7.241, 15.91], [0.727, 10.317, 24.053], [1.819, 0.27, 16.775], [4.902, 9.174, 16.941], [10.384, 4.732, 11.973], [6.653, 10.499, 17.686], [4.374, 2.182, 14.837], [8.721, 4.959, 15.878], [3.223, 0.096, 18.759], [5.496, 0.133, 13.934], [8.39, 0.181, 19.076], [9.857, 3.357, 19.092], [3.261, 2.073, 16.997], [2.568, 8.758, 11.86], [3.509, 5.837, 13.911], [1.869, 3.74, 16.46], [0.307, 2.008, 16.474], [1.956, 6.483, 12.205], [9.344, 1.261, 14.722], [2.945, 3.725, 14.546], [7.53, 4.254, 17.805], [4.788, 3.682, 20.096]]}, "structure_after_r2SCAN": {"cell_angstrom": [10.5, 10.5, 30.0], "elements": "O O Si Si Si O O O Si O O Si O O Si O Si O Si Si O O O O O Si O Si O O O O Si O Si Si O O Si O O O O Si O O O O O O Si O O Si O O O O O O Si O Si O Si Si O O O Si Si O O O O O O O Hf O O Hf O Hf O Hf Hf O Hf O Hf Hf O O Hf O O O Hf O O O O O O Hf O O Hf O O Hf O O Hf O Hf O Hf O Hf Hf Hf O Hf O Hf O O O Hf O O O O O O O O O Hf O O Hf Sm O O Sm Sm Sm O O O O O Sm Sm Sm O O Sm O O O", "tags": "11100011100110011011101000011110000000100010011110101111001111101011100022111121112122111221121122212221122111211111211112212211121212112211111211111111111111111111", "positions_angstrom": [[6.019, -0.029, 11.286], [9.94, 1.042, 10.247], [0.61, 6.134, 11.285], [5.177, 0.056, 7.135], [10.236, 8.836, 7.521], [8.065, 0.122, 8.834], [5.631, 4.162, 10.758], [1.738, 2.248, 10.598], [6.218, 3.821, 12.223], [1.141, 4.42, 7.915], [4.697, 5.555, 5.955], [4.641, 4.106, 9.513], [9.561, 3.73, 14.164], [2.021, 5.082, 5.55], [1.091, 3.98, 6.348], [1.052, 10.59, 12.127], [6.523, 0.738, 12.62], [6.965, 6.523, 7.098], [9.18, 10.197, 9.871], [7.191, 7.481, 13.715], [3.107, 8.314, 13.699], [5.476, 10.496, 8.698], [8.191, 6.898, 9.538], [4.266, 1.364, 6.736], [8.49, 2.088, 7.106], [3.159, 6.142, 6.08], [2.283, 10.496, 5.765], [4.918, 10.015, 10.182], [4.082, 2.607, 9.242], [5.356, 4.608, 13.304], [4.298, 8.577, 10.488], [9.384, 10.019, 6.725], [2.674, 8.983, 6.278], [4.204, 9.258, 6.856], [2.622, 1.268, 6.749], [8.585, 3.684, 6.762], [8.774, 4.814, 7.942], [2.877, 6.382, 7.668], [2.88, 1.616, 9.654], [6.706, 0.15, 6.529], [2.934, 7.616, 5.397], [1.292, 8.655, 7.11], [7.859, 3.887, 12.142], [8.154, 0.487, 7.256], [1.854, 2.555, 6.17], [8.483, 9.265, 10.96], [5.821, 2.245, 12.549], [10.349, 9.869, 15.386], [7.594, 6.147, 14.441], [9.471, 7.399, 7.328], [6.244, 3.593, 17.254], [7.084, 4.106, 6.171], [10.07, 7.368, 11.452], [9.428, 3.768, 12.554], [5.92, 2.116, 17.955], [8.068, 0.893, 12.851], [10.009, 3.853, 5.916], [5.543, 4.683, 8.318], [1.032, 6.223, 9.706], [3.245, 4.914, 9.706], [8.528, 7.646, 10.964], [7.479, 7.262, 12.116], [0.565, 1.387, 11.348], [2.164, 1.002, 8.308], [9.258, 8.681, 15.583], [2.068, 5.464, 8.731], [10.276, 2.377, 12.355], [3.536, 0.409, 10.507], [7.977, 7.047, 19.14], [8.352, 6.4, 7.961], [6.032, 5.204, 6.845], [10.206, 9.215, 9.102], [9.708, 3.482, 22.745], [2.202, 10.342, 22.126], [10.387, 1.888, 20.958], [4.891, 4.513, 17.386], [2.427, 1.889, 20.5], [5.622, 7.756, 13.952], [3.644, 8.742, 22.574], [10.571, 5.38, 20.615], [0.385, 8.884, 20.228], [9.619, 1.698, 17.906], [10.286, 8.826, 24.389], [6.285, 3.874, 21.449], [2.232, 1.747, 24.051], [3.413, 1.706, 22.388], [9.178, 5.288, 18.996], [5.344, 5.919, 21.396], [1.432, 7.079, 20.258], [4.461, 3.524, 22.541], [9.019, 1.563, 22.54], [3.839, 8.696, 18.446], [2.516, 6.701, 18.565], [7.143, 4.898, 23.285], [6.238, 10.582, 21.399], [8.0, 9.108, 20.786], [10.098, 7.176, 22.504], [7.545, 7.889, 24.316], [6.27, 6.762, 23.364], [10.42, 7.102, 18.687], [10.213, 10.317, 22.25], [1.837, 3.698, 22.251], [2.313, 8.794, 24.205], [7.214, 2.075, 21.66], [0.596, 0.503, 18.522], [0.959, 7.068, 23.964], [2.056, 6.958, 22.266], [2.705, 5.282, 20.615], [6.429, 7.579, 20.333], [2.526, 3.713, 18.694], [2.225, 5.173, 24.274], [3.975, 2.08, 18.864], [8.317, 1.359, 16.399], [3.32, 0.423, 14.733], [0.98, 0.299, 20.51], [5.119, 7.036, 18.849], [9.052, 5.386, 22.506], [3.188, 8.402, 20.533], [1.187, 3.594, 20.271], [-0.066, 5.139, 17.153], [4.09, 5.332, 19.046], [3.356, 5.319, 22.565], [0.844, 3.53, 23.945], [8.112, 8.702, 14.407], [8.715, 8.685, 22.911], [10.228, 1.565, 24.233], [9.126, 8.786, 19.109], [2.385, 6.019, 15.791], [2.191, 8.674, 17.127], [7.712, 10.479, 22.909], [4.498, 9.315, 14.701], [10.249, 5.356, 24.286], [8.534, 8.888, 17.061], [5.729, 8.534, 22.127], [8.033, 4.666, 20.7], [5.81, 9.44, 19.517], [4.274, 6.909, 23.626], [4.64, 0.166, 22.812], [4.874, 1.339, 20.65], [7.742, 6.985, 21.947], [1.092, 6.968, 16.87], [6.524, 3.394, 15.687], [10.035, 7.266, 15.618], [1.02, 10.415, 23.839], [1.97, 0.325, 16.533], [4.922, 9.191, 16.693], [10.294, 4.817, 11.701], [6.766, 10.513, 17.401], [4.565, 2.432, 14.66], [8.571, 4.871, 15.72], [3.368, 0.145, 18.596], [5.819, 0.164, 13.984], [8.483, 0.292, 18.892], [10.079, 3.374, 18.956], [3.417, 2.144, 16.821], [2.381, 8.797, 11.71], [3.524, 5.918, 13.783], [1.877, 3.818, 16.37], [0.397, 2.056, 16.311], [1.927, 6.452, 12.141], [9.529, 1.253, 14.446], [2.9, 3.784, 14.397], [7.622, 4.323, 17.854], [5.08, 3.772, 19.856]]}, "notes_on_the_results": {"known_limit": "Where our DFT code holds a lanthanide's 4f shell in the core, it uses pslibrary's PAW files with an added f projector. That projector was set by agreement with VASP, so a repeat in VASP isn't wholly independent. "}, "run_times": ["melt and quench of 2 cells with the learned potential PET-MAD, 64 runs (164 atoms): 2,172 to 5,386 s each on 4 vCPUs (AMD EPYC, Intel Xeon).", "r²SCAN relaxation in our DFT code, 128 runs (164 atoms): 154 to 1,190 s each on 16 vCPUs (AMD EPYC, Intel Xeon).", "HSE06 single point in our DFT code, 4 runs (164 atoms): 457 to 624 s each on 16 vCPUs (AMD EPYC)."]}